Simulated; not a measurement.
{"formula": "Cd(NO3)2·4H2O", "space_group": "Fdd2", "property": "refractive index and optical absorption", "method": {"name": "r²SCAN+rVV10 by independent particles, moved to HSE06's gap, without excitons, local fields, phonons or spin–orbit coupling", "program": "dft", "known_error": "In our tests on three crystals of molecules or rare-gas atoms the refractive index was 6 to 9% too high, partly because their relaxed cells are denser than the measured ones."}, "notes": ["Local fields, which are strong in a molecule or a molecular ion, would lower the index most along its bonds, and can halve the birefringence.", "The nitrate ion also absorbs light near 4.1 eV, by an excitation within the ion, which a band gap leaves out (in water at 303 nm: Holliman et al., 2017, Sci. Rep. 7, 11105).", "The onsets rest on HSE06's gap, which is too narrow in such crystals, and leave out excitons, which lower a real edge and so take back much of that error, or reverse it. In our two tests, that gap lay 0.3 and 0.4 eV above the measured edge of absorption.", "Coordinates of k are in the reciprocal axes of the conventional cell.", "The remaining notes are on the crystal's structure and ground state.", "In a crystal of molecules, the gap in r²SCAN+rVV10 was typically 35 to 45% narrower than by G₀W₀ in our tests."], "values": {"refractive_index_at_long_wavelengths": 1.59, "electronic_permittivity": 2.53, "refractive_index_at_589_nm": 1.61, "refractive_index_at_589_nm_by_polarisation": {"along a": 1.64, "along b": 1.65, "along c": 1.54}, "birefringence_at_long_wavelengths": 0.107, "birefringence_at_589_nm": 0.113, "abbe_number": 49, "onset_of_direct_absorption_at_1_per_μm_eV": 5.76, "onset_above_band_gap_eV": 0.07, "onset_of_direct_absorption_at_10_per_μm_eV": 6.78, "direct_absorption_at_589_nm_per_μm": 0, "efficiency_of_an_ideal_solar_cell_0.5_μm_thick_by_direct_absorption_percent": 0.0}, "structure": {"cell": {"a": 5.696, "b": 25.189, "c": 10.63}, "sites": [["N", "16b", 0.091, 0.1622, 0], ["H", "16b", 0.0102, 0.1909, 0.6962], ["H", "16b", 0.0405, 0.2486, 0.2182], ["H", "16b", 0.1, 0.2998, 0.8762], ["H", "16b", 0.108, 0.1633, 0.3394], ["Cd", "8a", 0, 0, 0.2534], ["O", "16b", 0.0109, 0.2754, 0.1534], ["O", "16b", -0.0002, 0.3791, 0.2542], ["O", "16b", 0.0645, 0.2009, 0.3475], ["O", "16b", 0.0958, 0.3434, 0.5623], ["O", "16b", 0.1115, 0.2035, 0.9335]], "relaxed_in": "r²SCAN+rVV10", "starting_structure": "a calculated one from the Materials Project"}, "ground_state": {"method": "r²SCAN+rVV10", "program": "dft", "energy_above_hull_meV_per_atom": 0, "magnetic_order": "none"}, "notes_on_the_results": {"notes": ["Every transition is moved up by 1.51 eV, which makes the least direct gap 5.73 eV, as in HSE06. The band gap in HSE06 is 5.69 eV, and without phonons nothing is absorbed between the two.", "The transition across r²SCAN+rVV10's least direct gap, at a point near k = (0.25, 1, 1), is weak: its Kane energy 2|p|²/m is 0.02 eV, as a mean over polarisations (0.00 along a, 0.05 along b and 0.00 along c). The first transition at that point whose mean Kane energy is 1 eV or more lies 1.15 eV higher.", "Some polarisation reaches 1 per μm at 5.73 eV, and at 6.02 eV all of them do, a spread of 0.29 eV. By axis, it is first reached at 5.77 eV along a, 5.73 eV along b and 6.02 eV along c. In between, the strongest absorption falls back to 1.6 per μm, at 5.96 eV.", "Up to 13 eV, the mean ε₂, smoothed by 0.1 eV, has peaks of 5.4 at 7.1 eV and 1.1 at 10.4 eV."]}, "run_times": {"this_property": ["HSE06 single point with band energies (42 atoms, 15 k-points, bands at 6 k-points): 43 s on 16 vCPUs (AMD EPYC).", "r²SCAN+rVV10 single point with independent-particle optics (42 atoms, 48 k-points, 24-point k-mesh for the optics, 195 bands, k·p interpolation between the k-points): 33 s on 16 vCPUs (AMD EPYC).", "r²SCAN+rVV10 single point with independent-particle optics (42 atoms, 48 k-points, 1 k-point for the optics, 62 empty bands): 33 s on 16 vCPUs (AMD EPYC).", "Together these used 29 vCPU-minutes."]}}